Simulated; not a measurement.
{"layers_of": "CH3", "formula": "CH3", "series": "Only the coverage changes.", "face": "C49-TiSi₂(021)", "about": "Part of a network of reactions for the thermal atomic layer deposition of TiSi2 on itself. The slab was cut from the crystal at rev-vdW-DF2's lattice (a = 3.537, b = 13.585, c = 3.572 Å), and is 8.6 Å thick, with its lowest 56% of atoms held and Si outermost. In rev-vdW-DF2 it had the lowest surface energy, by only 0.1%, of 34 endings of 9 low-index faces that aren't polar, each in its smallest cell, at chemical potentials midway between those of the film's equilibria with its two neighbouring solids. In rev-vdW-DF2's tests of this slab with Cl, CO and an adatom, a finer k-mesh than the energies' moved an energy of adsorption by up to 0.010 eV (0.7%), a wider cell (where the site was the same) by 0.01 eV (0.8%), and more held layers by 0.04 eV (3.3%), where the percentages are of those energies' mean size. By rev-vdW-DF2's static energies this ending would take up more Si even at the film's Si-poor limit, so a lone fragment here binds to a face that would probably be partly covered. The solid TiSi2 of a cycle's reactions is the usual form, against which this one's static energy is -0.015 eV an atom in rev-vdW-DF2. The film is taken to be this form of the crystal, though it may grow in another, or be amorphous.", "method": "Plane-wave PAW DFT in our DFT code. rev-vdW-DF2 made the structures and vibrations, from starts that learned potentials proposed, and r²SCAN+rVV10, optB88-vdW and RPBE are single points on those structures. optB88-vdW is close kin to rev-vdW-DF2, so their agreement shows little. RPBE has no dispersion, so it binds large fragments too weakly, to the slab and to each other. A star marks what is adsorbed. Energies are electronic, with no zero-point energy unless they say so. PET-MAD ran with D3 dispersion. The slab is Ti30Si60, with its lowest 50 atoms held, in a cell of 1.36 nm² by 25 Å, with a dipole correction. Its k-mesh is 2×2 shifted for structures and 3×3 for energies, which are extrapolated from a Gaussian smearing of 0.2 eV. Each energy had a search for lower electronic states. rev-vdW-DF2's also tested for a magnet, and the other methods have spin only where it found one. Each layer is the lowest that was found with every copy whole and touching the slab, and with no atom of the slab over about 1.8 Å from its site. It has to repeat with the cell, so an order that doesn't fit is missed. Copies may not come within bonding distance, of about 1.25 single bonds, except by metal, Si or B atoms, or as bare P. Nothing here tests a layer against breaking up, or against a compound of the film.", "known_errors": ["Against 9 binding energies of H, O and small molecules on Ru, Rh and Ir, derived from measurements, the mean absolute error was 0.33 eV (29% of the mean size) in rev-vdW-DF2, 0.49 (43%) in r²SCAN+rVV10, 0.33 (29%) in optB88-vdW and 0.29 (25%) in RPBE. In rev-vdW-DF2, all of them were too strong. RPBE's error is mostly that of NH₃ and two alkanes, which it binds too weakly or not at all. In rev-vdW-DF2, 7 differences between them of over 0.2 eV (0.61 on average) were 25% off, and 100% had the right sign. So rev-vdW-DF2 missed our pass mark (0.2 eV and 25%, with differences under 50% off and 85% right in sign). Trends between faces are barely tested. No measured case had a halogen, a precursor or a large ligand, or was on Mo or a compound.", "Against the 7 densest layers seen in vacuum on Ru and Rh, the mean absolute error was 0.10 of a layer (17% of the mean size) in rev-vdW-DF2, 0.14 (23%) in r²SCAN+rVV10, 0.10 (17%) in optB88-vdW and 0.08 (14%) in RPBE. Ours end where one more molecule binds by under 30 kT, partly at assumed temperatures, and Cl's and Br's were 56% and 31% too dense in rev-vdW-DF2, though slow sticking may limit the measured ones. Against 2 measured falls of binding with coverage on Ru, the mean absolute error was 0.18 eV (41% of the mean size) in rev-vdW-DF2, 0.15 (34%) in r²SCAN+rVV10, 0.18 (40%) in optB88-vdW and 0.07 (16%) in RPBE. So rev-vdW-DF2 met our pass mark (20% in the layers, and 0.2 eV and 50% in the falls). No measured case was of a large ligand, or on Mo or a compound.", "For 42 random fragments and faces, a search twice as long from another seed differed by 0.010 eV a copy on average over 216 counts (4% of their mean change with coverage), and 0.24 at worst, where no atom of the slab had moved by over 0.8 Å. Where one had, it was 0.037 eV a copy on average over 69 counts (11% of their mean change with coverage), and 0.23 at worst.", "In 54 random cases with no spin in the narrower cells, VASP's r²SCAN+rVV10 gave the changes in a copy's mean energy with coverage within 0.011 eV of this program's on average (2.4% of their mean size), and 0.05 eV at worst."], "search": "At each count the learned potential PET-MAD began 48 to 96 relaxations, of ordered and random arrangements and of changes to the lowest. Another learned potential also ranked the lowest, with short anneals. DFT relaxed up to 4 of each count, and a lower one may exist.", "reaction": "CH3(g) → CH3*", "how_to_read": "A further copy's energy is the mean for those added since the row before. Structures have z from the clean slab's highest atom, and leave out H. Distances between copies leave out H. Only the last listed copy vibrates, with everything else still, and it needn't be a typical one.", "clean_face_in_rev-vdW-DF2": {"sides_Å": [[11.71, 0.0], [-1.65, 11.59]], "repeats_of_its_smallest_cell": 5, "work_function_eV": 4.95, "highest_atoms_Å": "Si 8.72 1.95 -2.32; Si 6.04 4.27 -2.32; Si 9.74 11.22 -2.32; Si 0.70 8.90 -2.32; Si 3.37 6.58 -2.32; Si 4.95 11.10 -1.83; Si 3.93 1.83 -1.83; Si 7.62 8.78 -1.83; Si 10.29 6.46 -1.83; Si 1.26 4.14 -1.83; Ti 3.24 9.13 -1.30; Ti 0.57 11.44 -1.30; Ti 5.91 6.81 -1.30; Ti 8.58 4.49 -1.31; Ti 11.25 2.17 -1.31; Ti 6.46 2.05 -1.03; Ti 3.79 4.37 -1.03; Ti 7.48 11.32 -1.03; Ti 10.16 9.00 -1.03; Ti 1.12 6.68 -1.03; Si 4.80 0.13 -0.28; Si 2.12 2.45 -0.28; Si 5.81 9.41 -0.28; Si 8.49 7.08 -0.28; Si -0.55 4.76 -0.28; Si 0.87 9.10 0.00; Si 9.91 11.42 0.00; Si 3.55 6.78 0.00; Si 6.22 4.46 0.00; Si 8.89 2.14 0.00"}, "layers": [{"copies": 1, "per_nm²": 0.7, "each_further_copy_eV": {"rev-vdW-DF2": -2.7, "r²SCAN+rVV10": -2.68, "optB88-vdW": -2.64, "RPBE": -2.16, "range": "0.54 eV, 21% of their mean size (0.06 eV without RPBE)", "signs": "agree"}, "in_rev-vdW-DF2": {"copies_by_their_bonds": {"C to 1 Si; H to 1 Ti": 1}, "bonds_to_the_slab_Å": {"C–Si": "1.91", "H–Ti": "2.15"}, "mean_bader_charge_e": -0.67, "work_function_eV": 4.7, "largest_move_of_a_slab_atom_Å": 0.19, "the_last_copy's_wavenumbers_cm-1": "144 184 194 519 711 773 1276 1310 1412 2670 2959 3027", "structure_Å": "C 2.75 3.17 1.16"}}, {"copies": 5, "per_nm²": 3.7, "each_further_copy_eV": {"rev-vdW-DF2": -2.51, "r²SCAN+rVV10": -2.46, "optB88-vdW": -2.47, "RPBE": -1.98, "range": "0.53 eV, 23% of their mean size (0.05 eV without RPBE)", "signs": "agree"}, "mean_of_all_copies_eV": {"rev-vdW-DF2": -2.55, "r²SCAN+rVV10": -2.5, "optB88-vdW": -2.5, "RPBE": -2.02}, "in_rev-vdW-DF2": {"copies_by_their_bonds": {"C to 1 Si": 4, "C to 1 Si; H to 1 Ti": 1}, "bonds_to_the_slab_Å": {"C–Si": "1.92", "H–Ti": "2.15"}, "to_the_nearest_other_copy_Å": "3.63 to 4.03", "mean_bader_charge_e": -0.67, "work_function_eV": 3.97, "largest_move_of_a_slab_atom_Å": 0.23, "the_last_copy_is_bonded": "C to 1 Si", "the_last_copy's_wavenumbers_cm-1": "81 109 114 503 715 719 1192 1391 1391 2919 2999 3014", "structure_Å": "C 9.18 7.69 1.15; C 2.60 3.24 1.17; C 6.45 10.08 1.15; C 5.34 0.84 1.17; C -1.54 11.77 1.99"}}, {"copies": 7, "per_nm²": 5.2, "each_further_copy_eV": {"rev-vdW-DF2": -2.36, "r²SCAN+rVV10": -2.28, "optB88-vdW": -2.33, "RPBE": -1.84, "range": "0.52 eV, 24% of their mean size (0.08 eV without RPBE)", "signs": "agree"}, "mean_of_all_copies_eV": {"rev-vdW-DF2": -2.5, "r²SCAN+rVV10": -2.44, "optB88-vdW": -2.45, "RPBE": -1.97}, "in_rev-vdW-DF2": {"copies_by_their_bonds": {"C to 1 Si": 7}, "bonds_to_the_slab_Å": {"C–Si": "1.92 to 1.93"}, "to_the_nearest_other_copy_Å": "3.52 to 4.05", "mean_bader_charge_e": -0.68, "work_function_eV": 3.75, "largest_move_of_a_slab_atom_Å": 0.25, "the_last_copy's_wavenumbers_cm-1": "80 111 122 500 715 716 1188 1391 1392 2917 2996 3012", "structure_Å": "C 6.36 10.12 1.16; C 0.02 5.49 1.15; C 2.65 3.15 1.16; C 9.02 7.77 1.17; C 3.83 7.09 1.98; C 5.35 0.84 1.15; C 9.17 2.45 1.98"}}, {"copies": 10, "per_nm²": 7.4, "each_further_copy_eV": {"rev-vdW-DF2": -2.2, "r²SCAN+rVV10": -2.08, "optB88-vdW": -2.19, "RPBE": -1.71, "range": "0.49 eV, 24% of their mean size (0.12 eV without RPBE)", "signs": "agree"}, "mean_of_all_copies_eV": {"rev-vdW-DF2": -2.41, "r²SCAN+rVV10": -2.33, "optB88-vdW": -2.37, "RPBE": -1.89}, "in_rev-vdW-DF2": {"copies_by_their_bonds": {"C to 1 Si": 10}, "bonds_to_the_slab_Å": {"C–Si": "1.92 to 1.93"}, "to_the_nearest_other_copy_Å": "3.50 to 3.55", "mean_bader_charge_e": -0.67, "work_function_eV": 3.76, "largest_move_of_a_slab_atom_Å": 0.26, "the_last_copy's_wavenumbers_cm-1": "166 210 267 502 679 752 1252 1321 1429 2622 2977 3070", "structure_Å": "C 5.34 0.83 1.15; C 0.22 0.26 1.96; C 6.57 4.77 2.00; C 3.88 7.19 1.98; C 9.05 2.29 2.05; C 1.00 9.26 2.05; C 9.03 7.78 1.15; C 6.36 10.11 1.14; C 2.67 3.15 1.15; C 0.00 5.47 1.15"}}, {"copies": 12, "per_nm²": 8.8, "each_further_copy_eV": {"rev-vdW-DF2": -1.45, "r²SCAN+rVV10": -1.33, "optB88-vdW": -1.44, "RPBE": -0.66, "range": "0.79 eV, 65% of their mean size (0.12 eV without RPBE)", "signs": "agree"}, "mean_of_all_copies_eV": {"rev-vdW-DF2": -2.25, "r²SCAN+rVV10": -2.17, "optB88-vdW": -2.22, "RPBE": -1.69}, "in_rev-vdW-DF2": {"copies_by_their_bonds": {"C to 1 Si": 8, "C to 1 Si and 2 Ti; H to 1 Ti": 1, "C to 1 Si; H to 1 Ti": 1, "C to 1 Si and 1 Ti; H to 1 Ti": 1, "C to 1 Si and 2 Ti; H to 1 Ti (×2)": 1}, "bonds_to_the_slab_Å": {"C–Si": "1.92 to 1.97", "C–Ti": "2.58 to 2.67", "H–Ti": "2.04 to 2.11"}, "to_the_nearest_other_copy_Å": "2.84 to 3.56", "mean_bader_charge_e": -0.67, "work_function_eV": 3.67, "largest_move_of_a_slab_atom_Å": 0.55, "the_last_copy_is_bonded": "C to 1 Si and 2 Ti; H to 1 Ti (×2)", "the_last_copy's_wavenumbers_cm-1": "222 278 338 498 734 765 1269 1364 1470 2701 2764 2961", "structure_Å": "C 4.40 7.66 2.05; C 9.94 11.45 2.05; C 2.39 2.46 1.50; C 2.57 5.73 0.88; C 6.46 10.12 1.09; C 8.51 7.31 1.50; C -0.64 4.65 1.61; C 6.27 4.57 2.05; C 8.93 2.20 2.03; C 5.45 0.86 1.08; C 1.67 9.90 2.11; C -0.07 8.03 0.86"}}, {"copies": 13, "per_nm²": 9.6, "mean_of_all_copies_eV": {"rev-vdW-DF2": -2.17, "r²SCAN+rVV10": -2.09, "optB88-vdW": -2.14, "RPBE": -1.58}, "in_rev-vdW-DF2": {"copies_by_their_bonds": {"C to 1 Si": 7, "C to 1 Si; H to 1 Ti": 4, "C to 1 Si and 1 Ti; H to 1 Ti": 1, "C to 1 Si and 2 Ti; H to 1 Ti (×2)": 1}, "bonds_to_the_slab_Å": {"C–Si": "1.91 to 2.00", "C–Ti": "2.48 to 2.67", "H–Ti": "2.00 to 2.14"}, "to_the_nearest_other_copy_Å": "2.78 to 3.43", "mean_bader_charge_e": -0.68, "work_function_eV": 3.69, "largest_move_of_a_slab_atom_Å": 0.91, "the_last_copy_is_bonded": "C to 1 Si", "the_last_copy's_wavenumbers_cm-1": "164 231 276 486 683 752 1205 1409 1418 2935 2997 3055", "structure_Å": "C 9.15 7.67 1.07; C 9.51 2.87 2.08; C 4.65 0.14 1.59; C 0.12 5.53 1.08; C 2.64 3.18 1.07; C 6.22 12.55 0.76; C 5.83 3.42 1.17; C 0.89 9.15 2.05; C 0.87 0.92 2.29; C 5.89 9.31 1.59; C 3.55 6.85 2.05; C -2.72 10.88 1.16; C 7.08 5.65 2.25"}}, {"copies": 15, "per_nm²": 11.1, "mean_of_all_copies_eV": {"rev-vdW-DF2": -1.97, "r²SCAN+rVV10": -1.88, "optB88-vdW": -1.94, "RPBE": -1.33}, "in_rev-vdW-DF2": {"copies_by_their_bonds": {"C to 1 Si": 10, "C to 1 Si and 1 Ti; H to 1 Ti": 3, "C to 1 Si and 2 Ti; H to 1 Ti (×2)": 2}, "bonds_to_the_slab_Å": {"C–Si": "1.90 to 1.99", "C–Ti": "2.46 to 2.67", "H–Ti": "1.95 to 2.07"}, "to_the_nearest_other_copy_Å": "2.68 to 3.29", "mean_bader_charge_e": -0.7, "work_function_eV": 3.54, "largest_move_of_a_slab_atom_Å": 1.45, "the_last_copy_is_bonded": "C to 1 Si and 1 Ti; H to 1 Ti", "the_last_copy's_wavenumbers_cm-1": "262 340 420 513 668 781 1233 1362 1498 2686 2995 3061", "structure_Å": "C 9.79 3.24 2.27; C 10.77 0.10 2.38; C 6.92 5.05 2.10; C 4.99 7.83 2.40; C 2.13 2.64 1.57; C 0.05 5.28 1.14; C 2.05 8.81 2.66; C 3.37 5.77 1.32; C 8.87 7.75 1.16; C -0.26 11.23 1.13; C 0.15 8.23 0.71; C 4.84 0.11 1.61; C 6.52 10.07 1.02; C 5.21 3.31 0.68; C 7.81 1.63 1.10"}}, {"copies": 16, "per_nm²": 11.8, "mean_of_all_copies_eV": {"rev-vdW-DF2": -1.75, "r²SCAN+rVV10": -1.65, "optB88-vdW": -1.71, "RPBE": -1.08}, "in_rev-vdW-DF2": {"copies_by_their_bonds": {"C to 1 Si": 6, "C to 1 Si and 1 Ti; H to 1 Ti": 6, "C to 1 Si; H to 1 Ti": 3, "C to 1 Ti": 1}, "bonds_to_the_slab_Å": {"C–Si": "1.89 to 2.01", "C–Ti": "2.25 to 2.62", "H–Ti": "1.93 to 2.13"}, "to_the_nearest_other_copy_Å": "2.61 to 3.29", "mean_bader_charge_e": -0.67, "work_function_eV": 3.54, "largest_move_of_a_slab_atom_Å": 1.49, "the_last_copy_is_bonded": "C to 1 Si and 1 Ti; H to 1 Ti", "the_last_copy's_wavenumbers_cm-1": "297 386 449 510 692 966 1295 1338 1511 2681 3060 3120", "structure_Å": "C 5.76 9.19 1.60; C 9.73 10.75 2.24; C 8.40 2.48 2.19; C 8.90 8.00 0.91; C 5.41 0.65 1.02; C 6.42 5.83 1.35; C 11.43 2.23 1.29; C 0.33 8.31 0.88; C 2.46 9.39 2.56; C 1.97 -0.08 1.14; C 3.40 6.54 2.13; C 5.47 3.56 2.55; C 9.53 4.87 0.91; C 2.84 3.09 0.98; C 0.49 5.33 1.07; C 8.77 0.15 1.08"}}], "denser_layers": "The search stopped once further copies bound over 3.5 eV more weakly than a lone one on PET-MAD. ", "lower_structures": ["In rev-vdW-DF2, with 13 in the cell, a start in which one of the slab's atoms left its site ended 0.12 eV a cell lower, so that layer is at best metastable.", "In rev-vdW-DF2, with 15 in the cell, a start in which one of the slab's atoms left its site ended 0.17 eV a cell lower, so that layer is at best metastable.", "In rev-vdW-DF2, with 16 in the cell, a start in which one of the slab's atoms left its site ended 0.56 eV a cell lower, so that layer is at best metastable."], "whether_the_methods_agree_on_further_copies": {"margin_eV": 0.05, "on_each_member's_sign": {"agree": 5, "disagree": 0}, "on_each_pair's_order": {"agree": 10, "disagree": 0}}, "doubts": ["Some of these results are doubtful; see the notes after them."], "notes_on_the_results": {"doubts": ["With 13, 15, 16 in the cell, atoms of the slab move by up to 1.5 Å, which the listed structures don't show. So those energies include a lifting of atoms or a rebuilding of the face, which wasn't searched for itself. They can lie several eV a cell above the lowest, so no further copy's energy is listed between such a row and the next."]}, "run_times": ["a search for a fragment's layers with the learned potential PET-MAD (170 atoms): 5,447 s on 16 vCPUs (Intel Xeon).", "anneals by molecular dynamics, and relaxations with a learned potential, and not DFT, 8 runs (94 to 154 atoms): 89 to 139 s each on one shared H100.", "relaxations with a learned potential, and not DFT, 8 runs (94 to 154 atoms): 1 to 5 s each on one shared H100.", "rev-vdW-DF2 relaxation of a slab in our DFT code, 31 runs (90 to 154 atoms): 48 to 439 s each on 16 vCPUs (AMD EPYC, Intel Xeon).", "rev-vdW-DF2 single point on a slab in our DFT code, with a search for lower electronic states, 10 runs (90 to 154 atoms): 31 to 1,282 s each on 16 vCPUs (AMD EPYC, Intel Xeon).", "r²SCAN+rVV10 single point on a slab in our DFT code, with a search for lower electronic states, 9 runs (90 to 154 atoms): 119 to 472 s each on 16 vCPUs (AMD EPYC, Intel Xeon).", "optB88-vdW single point on a slab in our DFT code, with a search for lower electronic states, 9 runs (90 to 154 atoms): 33 to 164 s each on 16 vCPUs (AMD EPYC, Intel Xeon).", "RPBE single point on a slab in our DFT code, with a search for lower electronic states, 9 runs (90 to 154 atoms): 39 to 153 s each on 16 vCPUs (AMD EPYC, Intel Xeon).", "rev-vdW-DF2 force constants of an adsorbate by finite differences in our DFT code, 8 runs (94 to 154 atoms): 403 to 1,050 s each on 16 vCPUs (AMD EPYC, Intel Xeon)."]}